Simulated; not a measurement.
{"formula": "Y6Te2S", "space_group": "C2/m", "property": "band gap", "method": {"name": "HSE06, without phonons or spin–orbit coupling", "program": "dft", "known_error": "In our tests HSE06 closed several narrow gaps, of up to 0.3 eV, and an optical one of 0.75 eV. A zero can also be false where the real crystal has a lower symmetry."}, "notes": ["The calculation keeps the crystal's symmetry, so it could miss a gap that needs orbitals or charges to order, or atoms to pair."], "structure": {"cell": {"a": 12.367, "b": 4.044, "c": 9.78, "beta": 91.17}, "sites": [["Y", "4i", 0.0588, 0, 0.2669], ["Y", "4i", 0.3633, 0, 0.0496], ["Y", "4i", 0.3625, 0, 0.4552], ["Te", "4i", 0.246, 0, 0.7532], ["S", "2a", 0, 0, 0]], "relaxed_in": "r²SCAN+rVV10", "starting_structure": "a calculated one from the Alexandria database"}, "values": {"band_gap_eV": 0.0, "band_gap_with_spin_orbit_eV": null}, "ground_state": {"method": "r²SCAN+rVV10", "program": "dft", "energy_above_hull_meV_per_atom": 15, "band_gap_eV": 0.0, "band_gap_with_spin_orbit_eV": 0.0, "magnetic_order": "none"}, "notes_on_the_results": {"notes": ["HSE06 with spin–orbit coupling wasn't run, since so plain a metal would have no gap with it either."]}, "run_times": {"this_property": ["HSE06 single point with band energies (9 atoms, 96 k-points, bands at 8 k-points): 76 min on 16 vCPUs (AMD EPYC)."]}}